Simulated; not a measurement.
{"formula": "Au7Ga", "space_group": "Fm-3m", "property": "Bader charges", "method": {"name": "r²SCAN, with Bader's analysis of the density", "program": "our DFT code", "known_error": "In our tests on over 100 crystals, our DFT code's and VASP's mean charges of an element differed by 0.01 e in the median, and by about 0.3 e at most, in perchlorates, where our DFT code's match a calculation with all the electrons."}, "notes": ["Sites are numbered by element in the order of the structure's list, and are given only where an element's atoms differ by 0.05 e or more.", "A Bader charge is not an oxidation state: in a salt it's usually smaller, and in an alloy it also counts how the atoms share the space.", "Our own script averages the atoms' charges, and gives any maximum of the density on a bond between two like atoms of a non-metal or metalloid to those atoms.", "Electrons between the atoms, as in an electride, count as an atom's unless the density has a maximum there.", "The values leave out spin–orbit coupling."], "structure": {"cell": {"a": 8.22}, "sites": [["Au", "4a", 0, 0, 0], ["Au", "24d", 0, 0.25, 0.25], ["Ga", "4b", 0.5, 0.5, 0.5]], "relaxed_in": "r²SCAN", "starting_structure": "a calculated one from the Alexandria database"}, "values": {"mean_charges_e": {"Au": -0.1, "Ga": 0.69}, "charges_of_unlike_sites_e": {"Au1": 0.0, "Au2": -0.11}, "mean_basin_volumes_Å3": {"Au": 17.9, "Ga": 13.3}}, "ground_state": {"method": "r²SCAN", "program": "our DFT code", "energy_above_hull_meV_per_atom": 40, "magnetic_order": "none"}, "run_times": {"this_property": ["Our DFT code, r²SCAN single point with Bader charges (8 atoms, 9×9×9 k-mesh): 14 s on 4 vCPUs (AMD EPYC)."]}}